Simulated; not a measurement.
{"formula": "CsTlFe2Cl6", "space_group": "C2/c", "property": "magnetic ordering temperature, exchange couplings and magnons", "method": {"name": "r²SCAN+U+rVV10 (U = 2.5 eV on Fe) fit to collinear orders' energies, with a classical Monte Carlo", "program": "The DFT code and UppASD 6.0.2", "known_error": "On oxides and fluorides with a U it was mostly too low, and came within a quarter of the measured ordering temperature for 7 of 9 in our first test but only 1 of 11 in a second, where it gave 0.1 to 2 times the measured one, and it was far too high for a ferromagnetic iodide."}, "notes": ["These values belong to the calculated collinear order, which may well not be the real one, and another order would have others.", "The couplings are from the energies of collinear orders, with the relaxed crystal held. 22 runs were made, in cells of up to 40 atoms. The k-meshes have 9 to 18 points.", "The Curie–Weiss temperature is much rougher than an ordering temperature, and can have the wrong sign where couplings compete.", "A coupling's neighbours are the number of such pairs that an atom of its first site has, on average.", "With the same couplings, quantum spins S would have mean-field and Curie–Weiss temperatures (S + 1)/S times as large as these classical ones.", "With a U the couplings and magnons may still be too strong. Classical spins order too low, which can hide that in the temperature.", "The values leave out spin–orbit coupling.", "The remaining notes are on the crystal's structure and ground state.", "In our tests on five chlorides and bromides, the gap in r²SCAN with a U was up to 1.5 eV too narrow.", "r²SCAN+U+rVV10 can choose the wrong magnetic order, or give one to a crystal that really has none."], "caution": "Some of these results are doubtful; see the notes after them.", "values": {"neel_temperature_K": 7.0, "mean_field_temperature_K": 29, "curie_weiss_temperature_K": -31, "model_keeps_the_order": null, "magnon_bandwidth_meV": null, "mean_spins_with_what_they_induce_μB": {"Fe": 4.0}, "chief_couplings": [{"pair": "Fe–Fe", "distance_Å": 4.16, "neighbours": 2, "spins": "opposed", "J_meV": -3.64}, {"pair": "Fe–Fe", "distance_Å": 5.2, "neighbours": 1, "spins": "opposed", "J_meV": -0.13}, {"pair": "Fe–Fe", "distance_Å": 5.59, "neighbours": 1, "spins": "opposed", "J_meV": -0.26}, {"pair": "Fe–Fe", "distance_Å": 6.48, "neighbours": 1, "spins": "parallel", "J_meV": -0.07}, {"pair": "Fe–Fe", "distance_Å": 7.21, "neighbours": 2, "spins": "parallel", "J_meV": -0.04}, {"pair": "Fe–Fe", "distance_Å": 7.9, "neighbours": 1, "spins": "parallel", "J_meV": -0.12}, {"pair": "Fe–Fe", "distance_Å": 7.98, "neighbours": 1, "spins": "opposed", "J_meV": -0.18}]}, "structure": {"cell": {"a": 14.374, "b": 12.029, "c": 7.215, "beta": 105.58}, "sites": [["Cs", "4e", 0, 0.1933, 0.25], ["Tl", "4e", 0, 0.6422, 0.25], ["Fe", "8f", 0.2263, 0.0857, 0.7574], ["Cl", "8f", 0.111, 0.4408, 0.1554], ["Cl", "8f", 0.1868, 0.2642, 0.6755], ["Cl", "8f", 0.1432, 0.0289, -0.009]], "relaxed_in": "r²SCAN+U+rVV10 (U = 2.5 eV on Fe)", "starting_structure": "a calculated one from the Alexandria database"}, "ground_state": {"method": "r²SCAN+U+rVV10", "program": "dft", "energy_above_hull_meV_per_atom": 109, "magnetic_order": "antiferromagnetic"}, "notes_on_the_results": {"notes": ["They are fitted to E = −Σ J e·e over pairs of unit vectors, so a positive J favours parallel spins. There are 12 couplings, out to 8.4 Å, which take in those of longer bonds. Of the couplings, 5 are too small to tell from none, and taken as none. The fit misses the energies by 0.03 meV per spin, where those energies span 7.9 meV per spin.", "All of one atom's couplings add up to: Fe +7.56 meV. In such a sum each counts as positive where it favours this order. In the model, parallel spins lie 7.8 meV per spin above this order, with the structure held.", "Cooled in UppASD, the model ends in a spiral or canted state, 0.01 meV per spin below this order. That gain is 0.4% of the cooled state's energy. In that state the Fe–Fe pairs at 7.90 Å that are parallel in this order have a mean cosine of +0.10, and the Fe–Fe pairs at 7.98 Å that are opposed in this order have a mean cosine of −0.10. The gain is under twice what the fit misses its own energies by, so it doesn't show which state is really lower.", "In a classical Monte Carlo (UppASD) the cooled state orders at 7.0 K, against 29 K in mean field. That state isn't the collinear order that was calculated, but is nearly level with it and has no net moment either, so its temperatures are taken for the crystal's. In one direction its order has next to no stiffness, since its layers or chains are hardly coupled or since couplings cancel, and a lone layer or chain of such spins never quite orders. So the Monte Carlo's figure is only an estimate: the temperature at which the order spreads across the finite sample that was simulated, or across one of its layers. Whether and where the real crystal orders would depend on its anisotropy and on quantum fluctuations, which are left out.", "The remaining notes are on the crystal's structure and ground state.", "The crystal's relaxation moved far from the starting structure."]}, "run_times": {"this_property": ["r²SCAN+U+rVV10 single point, 22 runs (spin-polarised): from 8 s (20 atoms, 18 k-points) to 55 s (40 atoms, 12 k-points) on 16 vCPUs, summing to 11 min.", "UppASD, classical Heisenberg Monte Carlo temperature scan with the model's ground state (4 spins and 18 couplings per cell, supercells of some thousands of spins): 34 s on 16 vCPUs (AMD EPYC).", "Together these used 3.0 vCPU-hours."]}}